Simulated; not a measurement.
{"formula": "BaPd2As2", "space_group": "I4/mmm", "property": "sound speeds, the Debye temperature, and rough estimates of the thermal conductivity", "method": {"name": "Christoffel's equation for sound, starting from the crystal as relaxed in r²SCAN+D4", "program": "dft", "run_in": "r²SCAN+D4", "by_quantity": ["Debye temperature, longitudinal speed of sound, transverse speed of sound: r²SCAN+D4, from the elastic constants"], "in_general": "The elastic constants, from strained cells in the ground state's own method, give the speeds and the Debye temperature. Cahill's model gives the conductivity of a glass, and Slack's formula a rough one for the crystal, with no scattering calculated and the anharmonicity guessed from Poisson's ratio. In our test on 51 measured crystals, with r²SCAN's elastic constants, Slack's was typically off by a factor of 2.6, either way. The ground state's own program gives the stresses. Our own scripts fit the elastic constants to them, and apply the published formulas."}, "caution": "Some of these results are doubtful; see the notes after them.", "structure": {"cell": {"a": 4.493, "c": 10.413}, "sites": [["Ba", "2a", 0, 0, 0], ["Pd", "4d", 0, 0.5, 0.25], ["As", "4e", 0, 0, 0.3707]], "relaxed_in": "r²SCAN+D4", "starting_structure": "a calculated one from the Materials Project"}, "values": {"longitudinal_sound_speed_of_a_polycrystal_in_km/s": 4.03, "shear_sound_speed_of_a_polycrystal_in_km/s": 2.17, "Debye_mean_of_the_sound_speeds_in_km/s": 2.41, "highest_sound_speed_in_any_direction_in_km/s": 4.34, "lowest_sound_speed_in_any_direction_in_km/s": 1.8, "acoustic_impedance_of_a_polycrystal_in_MRayl": 31.9, "Debye_temperature_from_the_elastic_constants_in_K": 260, "least_lattice_thermal_conductivity_at_300_K_by_Cahill's_model_in_W/(m_K)": 0.58, "lattice_thermal_conductivity_at_300_K_by_Slack's_formula_in_W/(m_K)": null}, "notes_on_the_results": {"notes": ["Sound, from the elastic constants by the DFT code's r²SCAN+D4: in a polycrystal 4.03 km/s lengthwise and 2.17 in shear, from a bulk modulus of 78.7 GPa, a shear modulus of 37.3 GPa and a density of 7.90 g/cm³. Its acoustic impedance is 31.9 MRayl.", "The three waves' speeds in km/s are 4.34, 2.36 and 1.93 along a; 3.48, 2.36 and 2.36 along c. Over all directions they range from 1.80 to 4.34.", "Debye temperature: 260 K, from a mean speed of 2.41 km/s, which is over the single crystal's directions and weights the slowest waves most.", "Cahill's model gives 0.58 W/(m K) at 300 K for the conductivity that its lattice would have as a glass, which is roughly the least that it could have.", "In r²SCAN+D4 it is a metal, whose electrons carry and scatter heat, so Slack's estimate is left out.", "A strain moves atoms by up to 0.14 Å, so a constant may depend on the strain's size.", "A scan of these strained cells with the program dftd4 found no sharp step in D4."]}, "run_times": {"this_calculation": ["r²SCAN+D4 relaxation in a fixed cell for the elastic constants, 11 runs (5 atoms, 15×15×15 k-mesh): from 25 s (4 steps) to 5.7 min (12 steps) on 16 vCPUs (AMD EPYC), summing to 20 min.", "r²SCAN+D4 single point for the elastic constants (5 atoms, 15×15×15 k-mesh): 41 s on 4 vCPUs (Intel Xeon).", "dftd4, D4 dispersion coefficients under strain (5 atoms): 1 s on 4 vCPUs (Intel Xeon).", "Together these used 5.3 vCPU-hours."]}}